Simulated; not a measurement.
{"formula": "PdGaSb", "space_group": "F-43m", "property": "relaxed structure and formation energy", "method": {"name": "r²SCAN", "program": "dft", "known_error": "On compounds other than oxides and halides in our tests, it missed measured formation enthalpies by 0.06 eV per atom and volumes by 1.6% on average. Its competing phases and elements may have used any of our builds. Put on one zero, their energies agreed within 0.13 meV per atom in nine of ten, but about one magnetic run in fifty ended in another state."}, "notes": ["A learned potential took the relaxation's first steps, and DFT finished it. No distortion of lower symmetry was looked for, except any that an order of spins or orbitals brings, so the crystal may be unstable against one.", "The values with spin–orbit coupling rest on a further run, with no atom moved. All the others leave it out.", "The hull is built from a list of measured and predicted phases of these elements, in the same method. Most of those were relaxed by a learned potential and then loosely by DFT, which in a few left the potential's cell as it was.", "In our tests the cohesive energies of 22 transition metals missed by 0.4 eV per atom on average, and a compound carries its elements' errors in proportion.", "The states at the Fermi level are averaged over about 0.1 eV.", "The formation energy is relative to fcc Pd (ferromagnetic in r²SCAN, unlike the real metal; the moments lower that metal by about 10 meV per Pd atom), α-Ga and rhombohedral Sb.", "Our list of phases has no other structure of this formula, so none was compared."], "values": {"formation_energy_eV_per_atom": -0.342, "energy_above_hull_meV_per_atom": 117, "cohesive_energy_eV_per_atom": 3.5, "band_gap_eV": 0.0, "states_at_fermi_level_per_eV_per_atom": 0.32, "unenhanced_sommerfeld_coefficient_mJ_per_K2_per_mol_of_atoms": 0.76, "density_g_per_cm3": 8.07, "volume_Å3_per_atom": 20.43, "magnetic_order": "none", "formation_energy_with_spin_orbit_eV_per_atom": -0.337, "band_gap_with_spin_orbit_eV": 0.0, "states_at_fermi_level_with_spin_orbit_per_eV_per_atom": 0.33, "dimensions_of_bonding": 3, "is_polar": false, "nearest_neighbours_Å": {"Pd–Ga": 2.71, "Pd–Sb": 2.71}, "neighbours": {"Pd": "4 Ga at 2.71 Å and 4 Sb at 2.71 Å", "Ga": "4 Pd at 2.71 Å and 6 Sb at 3.13 Å", "Sb": "4 Pd at 2.71 Å and 6 Ga at 3.13 Å"}, "lowest_mixture_of_other_formulas": [{"formula": "PdGa", "space_group": "P2_13", "share_of_atoms": 0.444, "formation_energy_eV_per_atom": -0.656, "structure_is_from": "the Materials Project"}, {"formula": "PdSb2", "space_group": "Pa-3", "share_of_atoms": 0.333, "formation_energy_eV_per_atom": -0.344, "structure_is_from": "the Materials Project"}, {"formula": "GaSb", "space_group": "F-43m", "share_of_atoms": 0.222, "formation_energy_eV_per_atom": -0.235, "structure_is_from": "the Materials Project"}], "energy_above_that_mixture_meV_per_atom": 117}, "structure": {"cell": {"a": 6.258}, "sites": [["Pd", "4a", 0, 0, 0], ["Ga", "4c", 0.25, 0.25, 0.25], ["Sb", "4d", 0.75, 0.75, 0.75]], "relaxed_in": "r²SCAN", "before_relaxation": {"source": "a calculated one from the Alexandria database", "space_group": "F-43m", "cell": {"a": 6.32}, "sites": [["Pd", "4a", 0, 0, 0], ["Ga", "4c", 0.25, 0.25, 0.25], ["Sb", "4d", 0.75, 0.75, 0.75]]}}, "notes_on_the_results": {"notes": ["No lower state came from starting with parallel spins."]}, "run_times": {"relaxation_and_ground_state": ["The learned potential PET-MAD, first guess at the structure, which DFT may not use (3 atoms): 15 s on 4 vCPUs (AMD EPYC).", "r²SCAN single point, 4 runs (3 atoms): from 4 s (8×8×8 k-mesh, light settings) to 6 s (8×8×8 k-mesh, spin-polarised, light settings) on 4 vCPUs, summing to 20 s.", "r²SCAN relaxation, 2 runs (3 atoms): 9 s (9×9×9 k-mesh, 4 steps) and 11 s (15×15×15 k-mesh, 3 steps) on 4 vCPUs.", "r²SCAN single point with band energies (3 atoms, 9×9×9 k-mesh, bands at 132 k-points): 9 s on 4 vCPUs (Intel Xeon).", "r²SCAN single point with density of states (3 atoms, 13×13×13 k-mesh): 11 s on 4 vCPUs (AMD EPYC).", "r²SCAN+SOC single point with density of states (3 atoms, 13×13×13 k-mesh): 7 s on 16 vCPUs (Intel Xeon).", "Together these used 6.9 vCPU-minutes."]}}